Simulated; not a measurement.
{"formula": "PdSiSe3", "space_group": "C2/m", "property": "refractive index and optical absorption", "method": {"name": "r²SCAN+rVV10 by independent particles, moved to HSE06's gap, without excitons, local fields, phonons or spin–orbit coupling", "program": "dft", "known_error": "In our tests on 54 crystals with direct gaps over 1.2 eV, it missed the refractive index measured below the gap by 3% on average, while Abbe numbers were about a quarter too high, and absorption near the edge was often only half the measured."}, "notes": ["Local fields would lower the index and the absorption most for light polarised perpendicular to its chains.", "The onsets share the error of HSE06's gap. In our tests on nine compounds of Pd, Pt or Ir without moments, none an oxide, fluoride or chloride, HSE06 missed the measured gap by 0.3 eV on average, either way.", "Coordinates of k are in the reciprocal axes of the conventional cell.", "The remaining notes are on the crystal's structure and ground state.", "The gap in r²SCAN+rVV10 is typically 20 to 30% too narrow, by our tests."], "caution": "Some of these results are doubtful; see the notes after them.", "structure": {"cell": {"a": 14.609, "b": 3.579, "c": 9.484, "beta": 105.62}, "sites": [["Pd", "4i", 0.1099, 0, 0.4716], ["Si", "4i", 0.4145, 0, 0.1965], ["Se", "4i", 0.1286, 0, 0.9604], ["Se", "4i", 0.3211, 0, 0.3549], ["Se", "4i", 0.4241, 0, 0.7116]], "relaxed_in": "r²SCAN+rVV10", "starting_structure": "a calculated one, made by putting other elements into a structure from the Materials Project or the Crystallography Open Database and relaxing it with the learned potential PET-OMat"}, "values": {"refractive_index_at_long_wavelengths": 2.87, "electronic_permittivity": 8.24, "refractive_index_at_589_nm": 3.46, "refractive_index_at_589_nm_by_polarisation": {"at 5° from a": 2.91, "along b": 3.59, "nearly perpendicular to the ab plane": 3.81}, "birefringence_at_long_wavelengths": 0.565, "birefringence_at_589_nm": 0.9, "abbe_number": null, "onset_of_direct_absorption_at_1_per_μm_eV": 2.12, "onset_above_band_gap_eV": 0.28, "onset_of_direct_absorption_at_10_per_μm_eV": 2.37, "direct_absorption_at_589_nm_per_μm": 0.76, "efficiency_of_an_ideal_solar_cell_0.5_μm_thick_by_direct_absorption_percent": 16.9}, "ground_state": {"method": "r²SCAN+rVV10", "program": "dft", "energy_above_hull_meV_per_atom": 0, "magnetic_order": "none"}, "notes_on_the_results": {"notes": ["Every transition is moved up by 0.67 eV, which makes the least direct gap 2.09 eV, as in HSE06. The band gap in HSE06 is 1.83 eV, and without phonons nothing is absorbed between the two.", "The transition across r²SCAN+rVV10's least direct gap, at a point near k = (0.01, 0.2, 0.5), is weak: its Kane energy 2|p|²/m is 0.37 eV, as a mean over polarisations. The first transition at that point whose mean Kane energy is 1 eV or more lies 0.22 eV higher.", "Some polarisation reaches 1 per μm at 2.09 eV, and at 2.27 eV all of them do, a spread of 0.19 eV. The first polarisation lies at 27° from a and the last along b, 90° apart.", "Up to 9 eV, the mean ε₂, smoothed, has peaks of 14 at 3.3 eV and 9.0 at 6.0 eV.", "Light of 589 nm lies above the direct gap, so the index there is the real part of a complex one, which we haven't tested and which can change fast with the wavelength. The mean index rises by 0.4541 from 656 to 486 nm, for an Abbe number of 5.4, which doesn't count, since the crystal absorbs at or near those wavelengths.", "Sunlight (AM1.5G) offers 18.7 mA/cm² above the band gap of 1.83 eV, of which a film 500 nm thick on a mirror, with no reflection at its front, absorbs 12.0 by direct transitions. With only the radiative loss of a perfect absorber with that gap, a film's efficiency would be 16.9%."]}, "run_times": {"this_property": ["HSE06 single point with band energies (10 atoms, 60 k-points, bands at 7 k-points): 29 s on 16 vCPUs (AMD EPYC).", "r²SCAN+rVV10 single point with independent-particle optics, 2 runs (10 atoms, 81 k-points): 30 s (1 k-point for the optics, 26 empty bands) and 12 min (55 empty bands) on 4 vCPUs (AMD EPYC).", "Together these used 57 vCPU-minutes."]}}